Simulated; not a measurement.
{"material": "Ni₄B₃ on β-Ga₂O₃(100)", "family": "contacts to zinc oxide and gallium oxide", "design": {"semiconductor": "beta-Ga2O3", "face": "(100)", "contact": "Ni4B3"}, "name": "Ni₄B₃ on β-Ga₂O₃(100)", "semiconductor": "beta-Ga2O3", "semiconductor_face": "(100)", "contact": "Ni4B3", "contact_structure": "relaxed from COD 1510942", "contact_space_group": "C2/c", "spin": "none, so any magnetic order is left out", "terminating_element": null, "segregated_element": null, "method": "Periodic cells of alternating semiconductor and contact, each with two interfaces and its own orientation of the contact, which takes the strain. The learned potential PET-MAD chose each cell's endings and arrangement. The DFT code then relaxed all but the semiconductor's middle in r²SCAN (PAW, 480 eV). A barrier joins r²SCAN's Fermi level to the bulk's HSE06 band edges through the electrostatic potential in that middle. It and the interface energy are means of the cell's two interfaces. The interface energy is against the bulk semiconductor and the strained contact, whose strain energy is the learned potential's, at the chemical potentials given, which are in the middle of any range that is left free, and against the pure element for any added atoms. That with no reservoir has each cell at the potentials that favour it least, of those that the two crystals allow. A relaxation has settled once its forces are under 0.12 eV/Å and the next step promises under 0.03 eV, or once they are under 0.35 eV/Å and two steps have gained under 0.03 eV.", "check_against_measurements": {"summary": "This method failed its comparison with measurements on such contacts. Against published electron barriers of 28 contacts on ZnO and β-Ga₂O₃, it was 0.57 eV off (root mean square), and 0.28 eV too low on average. The difference between two contacts was 0.75 eV off, which is worse than the 0.25 eV of predicting none, as it makes barriers vary with the metal far more than measured ones do. Compounds and interface energies are unchecked. That comparison came before the search was made to favour stoichiometric faces, and a rerun of most of its cases was still worse than predicting none. The calculated gaps of ZnO and β-Ga₂O₃ are only 2.50 and 4.19 eV, against a measured 3.35 (as quoted in Allen's thesis, University of Canterbury, 2008) and 4.88 (as quoted by Mock et al., Physical Review B 96, 245205, 2017), so hole barriers are probably too low. So these values are this method's, and aren't known to be a real contact's.", "properties": {}}, "notes": ["every interface is clean and at 0 K; the search lets the outer 3 to 4 Å of each crystal mix, which for a reactive metal can take up most or all of the contact, as that may be only 11 Å thick", "the search is short and can miss the lowest arrangement, and the barriers have no image lowering or band bending", "the k-mesh is shifted to leave out the zone's centre, so states at a band's very edge aren't sampled; a negative barrier means that the Fermi level lies in the band, and its size is rough", "in choosing the cells, any more or less O than a stoichiometric face has was priced at whichever end of the semiconductor's range of chemical potentials favours it least"], "caution": "Some of these results are doubtful; see the notes after them.", "electron_barrier_eV": 0.34, "hole_barrier_eV": 3.84, "hse06_band_gap_eV": 4.19, "interface_energy_J_per_m2": 2.09, "interface_energy_with_no_reservoir_J_per_m2": 2.12, "values_are": "means over the cells", "cells_without_a_result": 0, "barrier_standard_error_eV": 0.16, "barrier_standard_error_is": "from the 0.27 eV by which such a contact's cells usually scatter", "chemical_potentials_against_the_elements_eV": {"Ga": -2.61, "O": -1.74, "Ni": -0.24, "B": -0.33}, "cells": [{"contact_face": "(11-1)", "contact_strains_percent": [5.9, 2.7], "area_angstrom2": 70.6, "formula": "B40Ga68Ni53O102", "electron_barrier_eV": 0.33, "hole_barrier_eV": 3.86, "interface_energy_J_per_m2": 2.04, "rough_electron_barriers_at_the_semiconductors_upper_and_lower_faces_from_the_field_in_its_middle_eV": [0.19, 0.46], "k_mesh": [4, 4, 1], "largest_force_eV_per_angstrom": 0.087, "relaxation_settled": true, "thickest_mixed_layer_angstrom": 0.0, "contact_atoms": 93, "contact_atoms_over_3.6_angstrom_from_the_semiconductors": 58, "structure_from_the_learned_potential": {"lattice_angstrom": [[6.077, 5.808, 0.0], [-6.077, 5.808, 0.0], [1.297, 2.737, 38.009]], "species": ["Ni", "Ni", "Ni", "Ni", "Ni", "Ni", "B", "B", "B", "B", "B", "B", "Ni", "Ni", "Ni", "Ni", "B", "B", "B", "B", "B", "B", "Ni", "Ni", "Ni", "Ni", "Ni", "Ni", "O", "O", "Ga", "O", "O", "O", "O", "Ga", "O", "O", "Ga", "Ga", "Ga", "Ga", "Ga", "Ga", "O", "O", "O", "O", "O", "O", "O", "O", "Ga", "Ga", "Ga", "Ga", "Ga", "Ga", "Ga", "Ga", "O", "O", "O", "O", "O", "O", "O", "O", "O", "O", "O", "O", "O", "O", "O", "O", "Ga", "Ga", "Ga", "Ga", "Ga", "Ga", "Ga", "Ga", "O", "O", "O", "O", "O", "O", "O", "O", "Ga", "Ga", "Ga", "Ga", "Ga", "Ga", "Ga", "Ga", "O", "O", "O", "O", "O", "O", "O", "O", "O", "O", "O", "O", "O", "O", "O", "O", "Ga", "Ga", "Ga", "Ga", "Ga", "Ga", "Ga", "Ga", "O", "O", "O", "O", "O", "O", "O", "O", "Ga", "Ga", "Ga", "Ga", "Ga", "Ga", "Ga", "Ga", "O", "O", "O", "O", "O", "O", "O", "O", "O", "O", "O", "O", "O", "O", "O", "O", "Ga", "Ga", "Ga", "Ga", "Ga", "Ga", "Ga", "Ga", "O", "O", "O", "O", "O", "O", "O", "O", "Ga", "Ga", "Ga", "Ga", "Ga", "Ga", "O", "Ga", "O", "Ga", "O", "O", "O", "O", "O", "O", "Ga", "O", "O", "O", "O", "O", "Ga", "Ga", "O", "Ga", "B", "B", "B", "B", "Ni", "Ni", "Ni", "Ni", "Ni", "Ni", "Ni", "Ni", "Ni", "Ni", "Ni", "B", "B", "B", "B", "B", "B", "Ni", "Ni", "Ni", "Ni", "B", "B", "B", "B", "B", "B", "Ni", "Ni", "Ni", "Ni", "Ni", "Ni", "Ni", "Ni", "Ni", "Ni", "Ni", "Ni", "B", "B", "B", "B", "B", "B", "Ni", "Ni", "Ni", "Ni", "B", "B", "B", "B", "B", "B", "Ni", "Ni", "Ni", "Ni", "Ni", "Ni"], "cartesian_positions_angstrom": [[3.966, 5.198, -15.313], [0.935, 8.076, -15.306], [-0.976, 6.303, -15.237], [2.118, 3.407, -15.194], [3.622, 7.765, -15.091], [0.587, 10.668, -15.061], [0.128, 4.403, -14.84], [-2.9, 7.338, -14.793], [-0.325, 2.57, -14.498], [-3.714, 3.587, -14.462], [-3.355, 5.509, -14.437], [-0.668, 0.67, -14.435], [-1.41, 8.729, -14.284], [1.592, 5.796, -14.203], [1.297, 1.284, -13.915], [-1.761, 4.201, -13.922], [0.057, 7.286, -13.645], [3.116, 4.408, -13.634], [3.476, 6.228, -13.575], [0.446, 9.108, -13.582], [-0.285, 5.563, -13.459], [2.802, 2.69, -13.378], [2.109, 7.875, -13.082], [0.807, 3.715, -13.092], [5.087, 4.964, -13.068], [-2.077, 6.67, -13.06], [-1.245, 1.767, -12.894], [-4.272, 4.62, -12.873], [-1.422, 10.052, -11.12], [-1.52, 7.382, -11.073], [2.986, 2.863, -11.005], [1.46, 4.222, -11.059], [1.557, 7.496, -11.053], [-1.52, 1.627, -10.94], [1.54, 10.093, -10.928], [0.0, 8.723, -10.831], [1.46, 1.639, -10.883], [-1.531, 4.187, -10.838], [-3.01, 2.982, -10.732], [-0.012, 2.927, -10.725], [1.523, 5.84, -10.125], [4.562, 5.781, -10.042], [-1.508, 5.833, -10.004], [-4.561, 5.885, -9.938], [3.023, 5.835, -9.069], [0.042, 5.899, -9.038], [3.059, 2.934, -9.015], [-0.033, 0.02, -8.978], [-3.018, 5.876, -8.971], [-0.006, 8.71, -8.931], [3.022, 8.687, -8.848], [-0.001, 2.905, -8.839], [-1.543, 8.733, -7.889], [1.572, 2.928, -7.882], [1.49, 8.736, -7.825], [-1.522, 2.932, -7.802], [3.034, 5.747, -7.053], [0.016, 5.75, -7.05], [-0.014, 11.551, -7.024], [-3.035, 5.758, -7.022], [1.536, 4.538, -7.017], [4.542, 4.531, -7.018], [-4.566, 4.548, -6.997], [-1.51, 4.561, -6.995], [-1.513, 7.16, -6.91], [-4.54, 7.153, -6.909], [1.514, 7.142, -6.896], [4.545, 7.135, -6.889], [-3.038, 5.963, -5.062], [0.002, 0.153, -5.067], [-0.001, 5.96, -5.07], [3.037, 5.96, -5.067], [-3.038, 8.578, -4.931], [0.0, 2.77, -4.931], [0.0, 8.578, -4.931], [3.038, 8.578, -4.931], [-1.519, 7.369, -4.864], [1.519, 1.561, -4.864], [1.519, 7.369, -4.864], [-1.519, 1.561, -4.864], [-3.038, 4.38, -4.054], [0.0, 10.188, -4.054], [0.0, 4.38, -4.054], [3.038, 4.38, -4.054], [-1.519, 4.423, -3.02], [-4.557, 4.423, -3.02], [1.519, 4.423, -3.02], [4.557, 4.423, -3.02], [-1.519, 7.234, -2.931], [-4.557, 7.234, -2.931], [1.519, 7.234, -2.931], [4.557, 7.234, -2.931], [0.0, 7.276, -1.897], [-3.038, 7.276, -1.897], [3.038, 7.276, -1.897], [0.0, 1.469, -1.897], [-1.519, 4.288, -1.087], [1.519, 10.096, -1.087], [1.519, 4.288, -1.087], [-1.519, 10.096, -1.087], [0.0, 3.079, -1.02], [-3.038, 3.079, -1.02], [3.038, 3.079, -1.02], [0.0, 8.886, -1.02], [0.0, 5.69, -0.913], [-3.038, 5.69, -0.913], [3.038, 5.69, -0.913], [0.0, 11.498, -0.913], [-1.519, 4.504, 0.913], [-4.557, 4.504, 0.913], [1.519, 4.504, 0.913], [4.557, 4.504, 0.913], [-1.519, 7.116, 1.02], [-4.557, 7.116, 1.02], [1.519, 7.116, 1.02], [4.557, 7.116, 1.02], [0.0, 5.907, 1.087], [-3.038, 5.907, 1.087], [3.038, 5.907, 1.087], [0.0, 0.099, 1.087], [-1.519, 2.918, 1.897], [1.519, 8.726, 1.897], [1.519, 2.918, 1.897], [-1.519, 8.726, 1.897], [0.0, 2.961, 2.931], [-3.038, 2.961, 2.931], [3.038, 2.961, 2.931], [0.0, 8.769, 2.931], [0.0, 5.772, 3.02], [-3.038, 5.772, 3.02], [3.038, 5.772, 3.02], [0.0, 11.58, 3.02], [1.519, 5.814, 4.054], [-1.519, 5.814, 4.054], [4.557, 5.814, 4.054], [-4.557, 5.814, 4.054], [0.0, 2.826, 4.864], [3.038, 8.634, 4.864], [-3.038, 8.634, 4.864], [0.0, 8.634, 4.864], [1.519, 1.616, 4.931], [-1.519, 1.616, 4.931], [-1.519, 7.424, 4.931], [1.519, 7.424, 4.931], [1.515, 4.235, 5.069], [-1.515, 4.234, 5.06], [-1.518, 10.043, 5.061], [1.518, 10.046, 5.071], [-3.024, 3.043, 6.881], [-0.012, 8.861, 6.883], [3.045, 3.043, 6.891], [-0.01, 3.033, 6.908], [3.05, 5.648, 6.989], [-3.033, 5.652, 7.003], [-0.011, 5.631, 7.024], [-0.009, 11.458, 7.046], [1.526, 4.439, 7.04], [-4.556, 4.457, 7.04], [-1.529, 4.43, 7.038], [4.555, 4.439, 7.046], [-0.036, 7.269, 7.818], [3.074, 7.262, 7.827], [-3.026, 7.267, 7.857], [-0.013, 1.463, 7.897], [1.518, 7.328, 8.816], [-4.544, 7.298, 8.9], [-1.514, 7.307, 8.93], [4.537, 7.298, 8.974], [1.543, 4.33, 8.991], [1.535, 10.096, 8.996], [-1.55, 4.291, 9.017], [-1.525, 10.126, 9.036], [0.003, 4.41, 9.957], [0.017, 10.175, 10.001], [-3.051, 4.338, 10.056], [3.034, 4.27, 10.07], [1.501, 7.167, 10.655], [-4.494, 7.191, 10.808], [0.005, 6.013, 10.895], [-1.568, 7.174, 10.884], [0.064, 0.155, 10.931], [4.548, 7.003, 10.892], [2.964, 5.932, 10.949], [0.064, 2.812, 10.955], [-3.044, 5.919, 11.004], [-3.035, 8.504, 11.041], [0.081, 8.609, 11.08], [2.885, 8.555, 11.109], [-0.071, 2.968, 12.805], [-1.492, 1.673, 12.838], [-1.225, 7.394, 12.954], [-1.528, 4.219, 12.962], [1.322, 1.671, 12.988], [-1.489, 10.163, 12.986], [-0.033, 8.914, 12.997], [3.007, 8.638, 13.052], [1.229, 4.401, 13.147], [3.036, 3.82, 13.791], [-4.178, 7.196, 14.142], [-1.623, 4.852, 14.15], [-1.513, 6.956, 14.189], [1.074, 5.266, 14.192], [1.55, 9.675, 14.605], [1.536, 7.201, 14.648], [4.129, 6.92, 14.669], [-0.893, 10.539, 14.818], [-3.012, 5.924, 14.947], [-0.389, 5.657, 15.499], [-3.216, 8.268, 15.656], [-0.6, 8.124, 15.868], [2.41, 5.148, 15.826], [-2.15, 3.816, 15.914], [0.854, 0.878, 15.913], [-1.04, 1.93, 16.161], [-4.077, 4.818, 16.293], [1.508, 8.726, 16.375], [4.609, 5.882, 16.339], [-1.9, 9.747, 16.378], [1.074, 6.881, 16.517], [0.386, 3.242, 16.786], [3.09, 7.393, 16.909], [0.103, 10.28, 16.987], [-2.539, 6.032, 17.264], [2.388, 3.696, 17.298], [-0.616, 6.658, 17.376], [-0.964, 4.764, 17.458], [-4.151, 7.708, 17.511], [-1.541, 2.932, 17.675], [-4.593, 5.856, 17.735], [-0.482, 1.039, 17.974], [-3.539, 3.858, 18.011], [1.034, 5.39, 17.969], [-1.999, 8.346, 18.005], [3.747, 5.088, 18.051], [0.716, 7.995, 18.148], [-0.522, 3.797, 19.229], [-3.645, 6.765, 19.297], [2.15, 3.496, 19.366], [-0.88, 6.392, 19.395], [3.721, 7.898, 19.385], [0.657, 10.806, 19.406], [4.743, 5.961, 19.628], [1.712, 8.862, 19.686], [-1.859, 9.893, 19.814], [1.191, 6.983, 19.864], [0.836, 5.126, 20.003], [-2.225, 8.046, 20.02], [2.795, 5.688, 20.373], [-0.26, 8.6, 20.377], [0.113, 1.464, 20.447], [-2.917, 4.363, 20.446], [-4.013, 7.863, 20.94], [-0.958, 4.917, 20.9], [-1.345, 3.06, 20.996], [-4.404, 5.974, 21.037], [4.24, 7.0, 21.164], [1.192, 9.915, 21.17], [-0.832, 10.86, 21.4], [2.243, 7.94, 21.423], [0.772, 3.674, 21.518], [-2.287, 6.568, 21.504], [-2.594, 9.143, 21.693], [0.42, 6.244, 21.664]]}, "structure_relaxed_in_r2scan": {"lattice_angstrom": [[6.077, 5.808, 0.0], [-6.077, 5.808, 0.0], [1.293, 2.725, 37.957]], "species": ["Ni", "Ni", "Ni", "Ni", "Ni", "Ni", "B", "B", "B", "B", "B", "B", "Ni", "Ni", "Ni", "Ni", "B", "B", "B", "B", "B", "B", "Ni", "Ni", "Ni", "Ni", "Ni", "Ni", "O", "O", "Ga", "O", "O", "O", "O", "Ga", "O", "O", "Ga", "Ga", "Ga", "Ga", "Ga", "Ga", "O", "O", "O", "O", "O", "O", "O", "O", "Ga", "Ga", "Ga", "Ga", "Ga", "Ga", "Ga", "Ga", "O", "O", "O", "O", "O", "O", "O", "O", "O", "O", "O", "O", "O", "O", "O", "O", "Ga", "Ga", "Ga", "Ga", "Ga", "Ga", "Ga", "Ga", "O", "O", "O", "O", "O", "O", "O", "O", "Ga", "Ga", "Ga", "Ga", "Ga", "Ga", "Ga", "Ga", "O", "O", "O", "O", "O", "O", "O", "O", "O", "O", "O", "O", "O", "O", "O", "O", "Ga", "Ga", "Ga", "Ga", "Ga", "Ga", "Ga", "Ga", "O", "O", "O", "O", "O", "O", "O", "O", "Ga", "Ga", "Ga", "Ga", "Ga", "Ga", "Ga", "Ga", "O", "O", "O", "O", "O", "O", "O", "O", "O", "O", "O", "O", "O", "O", "O", "O", "Ga", "Ga", "Ga", "Ga", "Ga", "Ga", "Ga", "Ga", "O", "O", "O", "O", "O", "O", "O", "O", "Ga", "Ga", "Ga", "Ga", "Ga", "Ga", "O", "Ga", "O", "Ga", "O", "O", "O", "O", "O", "O", "Ga", "O", "O", "O", "O", "O", "Ga", "Ga", "O", "Ga", "B", "B", "B", "B", "Ni", "Ni", "Ni", "Ni", "Ni", "Ni", "Ni", "Ni", "Ni", "Ni", "Ni", "B", "B", "B", "B", "B", "B", "Ni", "Ni", "Ni", "Ni", "B", "B", "B", "B", "B", "B", "Ni", "Ni", "Ni", "Ni", "Ni", "Ni", "Ni", "Ni", "Ni", "Ni", "Ni", "Ni", "B", "B", "B", "B", "B", "B", "Ni", "Ni", "Ni", "Ni", "B", "B", "B", "B", "B", "B", "Ni", "Ni", "Ni", "Ni", "Ni", "Ni"], "cartesian_positions_angstrom": [[3.996, 5.188, -15.323], [0.967, 8.054, -15.333], [-0.959, 6.34, -15.227], [2.15, 3.444, -15.165], [3.657, 7.75, -15.104], [0.603, 10.655, -15.061], [0.134, 4.415, -14.849], [-2.912, 7.369, -14.784], [-0.367, 2.584, -14.487], [-3.723, 3.591, -14.477], [-3.396, 5.516, -14.427], [-0.663, 0.681, -14.456], [-1.403, 8.719, -14.258], [1.596, 5.773, -14.16], [1.282, 1.279, -13.946], [-1.769, 4.196, -13.973], [0.114, 7.285, -13.648], [3.151, 4.402, -13.634], [3.497, 6.228, -13.606], [0.485, 9.088, -13.609], [-0.314, 5.568, -13.466], [2.786, 2.68, -13.348], [2.151, 7.879, -13.128], [0.758, 3.683, -13.121], [5.094, 4.988, -13.095], [-2.126, 6.623, -13.09], [-1.212, 1.762, -12.882], [-4.208, 4.602, -12.856], [-1.387, 10.067, -11.098], [-1.51, 7.387, -11.03], [2.982, 2.86, -11.048], [1.455, 4.23, -11.022], [1.555, 7.501, -10.991], [-1.535, 1.631, -10.908], [1.533, 10.084, -10.894], [-0.003, 8.713, -10.812], [1.449, 1.649, -10.836], [-1.538, 4.182, -10.784], [-3.022, 2.977, -10.716], [-0.014, 2.939, -10.722], [1.518, 5.84, -10.095], [4.563, 5.784, -10.027], [-1.516, 5.838, -9.988], [-4.569, 5.882, -9.934], [3.027, 5.832, -9.03], [0.033, 5.894, -8.997], [3.06, 2.942, -8.988], [-0.034, 0.024, -8.945], [-3.029, 5.871, -8.942], [-0.005, 8.717, -8.896], [3.022, 8.692, -8.812], [-0.005, 2.909, -8.816], [-1.547, 8.739, -7.885], [1.572, 2.931, -7.888], [1.489, 8.74, -7.813], [-1.522, 2.939, -7.796], [3.034, 5.742, -7.055], [0.013, 5.746, -7.048], [-0.014, 11.549, -7.02], [-3.038, 5.757, -7.018], [1.534, 4.534, -6.982], [4.542, 4.527, -6.972], [-4.568, 4.543, -6.947], [-1.514, 4.557, -6.947], [-1.517, 7.164, -6.878], [-4.543, 7.158, -6.877], [1.513, 7.142, -6.865], [4.545, 7.138, -6.859], [-3.039, 5.971, -5.032], [0.001, 0.161, -5.037], [-0.0, 5.967, -5.041], [3.036, 5.966, -5.039], [-3.038, 8.578, -4.931], [0.0, 2.77, -4.931], [0.0, 8.578, -4.931], [3.038, 8.578, -4.931], [-1.519, 7.369, -4.864], [1.519, 1.561, -4.864], [1.519, 7.369, -4.864], [-1.519, 1.561, -4.864], [-3.038, 4.38, -4.054], [0.0, 10.188, -4.054], [0.0, 4.38, -4.054], [3.038, 4.38, -4.054], [-1.519, 4.423, -3.02], [-4.557, 4.423, -3.02], [1.519, 4.423, -3.02], [4.557, 4.423, -3.02], [-1.519, 7.234, -2.931], [-4.557, 7.234, -2.931], [1.519, 7.234, -2.931], [4.557, 7.234, -2.931], [0.0, 7.276, -1.897], [-3.038, 7.276, -1.897], [3.038, 7.276, -1.897], [0.0, 1.469, -1.897], [-1.519, 4.288, -1.087], [1.519, 10.096, -1.087], [1.519, 4.288, -1.087], [-1.519, 10.096, -1.087], [0.0, 3.079, -1.02], [-3.038, 3.079, -1.02], [3.038, 3.079, -1.02], [0.0, 8.886, -1.02], [0.0, 5.69, -0.913], [-3.038, 5.69, -0.913], [3.038, 5.69, -0.913], [0.0, 11.498, -0.913], [-1.519, 4.504, 0.913], [-4.557, 4.504, 0.913], [1.519, 4.504, 0.913], [4.557, 4.504, 0.913], [-1.519, 7.116, 1.02], [-4.557, 7.116, 1.02], [1.519, 7.116, 1.02], [4.557, 7.116, 1.02], [0.0, 5.907, 1.087], [-3.038, 5.907, 1.087], [3.038, 5.907, 1.087], [0.0, 0.099, 1.087], [-1.519, 2.918, 1.897], [1.519, 8.726, 1.897], [1.519, 2.918, 1.897], [-1.519, 8.726, 1.897], [0.0, 2.961, 2.931], [-3.038, 2.961, 2.931], [3.038, 2.961, 2.931], [0.0, 8.769, 2.931], [0.0, 5.772, 3.02], [-3.038, 5.772, 3.02], [3.038, 5.772, 3.02], [0.0, 11.58, 3.02], [1.519, 5.814, 4.054], [-1.519, 5.814, 4.054], [4.557, 5.814, 4.054], [-4.557, 5.814, 4.054], [0.0, 2.826, 4.864], [3.038, 8.634, 4.864], [-3.038, 8.634, 4.864], [0.0, 8.634, 4.864], [1.519, 1.616, 4.931], [-1.519, 1.616, 4.931], [-1.519, 7.424, 4.931], [1.519, 7.424, 4.931], [1.515, 4.229, 5.047], [-1.516, 4.228, 5.039], [-1.518, 10.037, 5.04], [1.518, 10.041, 5.05], [-3.028, 3.046, 6.862], [-0.012, 8.86, 6.865], [3.046, 3.043, 6.873], [-0.01, 3.036, 6.887], [3.053, 5.656, 6.958], [-3.037, 5.66, 6.978], [-0.01, 5.639, 6.991], [-0.01, 11.468, 7.012], [1.529, 4.444, 7.037], [-4.559, 4.461, 7.046], [-1.531, 4.437, 7.037], [4.558, 4.442, 7.052], [-0.039, 7.268, 7.825], [3.07, 7.262, 7.828], [-3.028, 7.268, 7.871], [-0.015, 1.462, 7.901], [1.517, 7.332, 8.801], [-4.55, 7.297, 8.887], [-1.515, 7.305, 8.918], [4.535, 7.306, 8.953], [1.55, 4.345, 8.963], [1.528, 10.107, 8.982], [-1.554, 4.308, 8.99], [-1.521, 10.137, 9.014], [0.006, 4.424, 9.934], [0.012, 10.174, 10.015], [-3.053, 4.344, 10.05], [3.038, 4.291, 10.065], [1.498, 7.198, 10.659], [-4.501, 7.207, 10.824], [0.009, 6.025, 10.846], [-1.566, 7.182, 10.923], [0.056, 0.178, 10.884], [4.542, 7.034, 10.906], [2.961, 5.96, 10.901], [0.063, 2.836, 10.915], [-3.05, 5.934, 10.964], [-3.037, 8.505, 10.977], [0.076, 8.604, 11.064], [2.89, 8.576, 11.091], [-0.063, 3.03, 12.774], [-1.476, 1.717, 12.794], [-1.249, 7.369, 12.926], [-1.509, 4.268, 12.918], [1.312, 1.711, 12.931], [-1.502, 10.142, 12.894], [-0.071, 8.886, 13.035], [3.018, 8.671, 13.095], [1.241, 4.438, 13.116], [3.051, 3.868, 13.805], [-4.25, 7.168, 14.105], [-1.609, 4.925, 14.102], [-1.541, 6.916, 14.188], [1.114, 5.321, 14.163], [1.497, 9.646, 14.593], [1.594, 7.199, 14.631], [4.152, 6.918, 14.64], [-0.909, 10.546, 14.798], [-3.092, 5.887, 14.881], [-0.354, 5.621, 15.472], [-3.168, 8.198, 15.591], [-0.576, 8.103, 15.815], [2.458, 5.122, 15.796], [-2.15, 3.795, 15.844], [0.814, 0.852, 15.856], [-1.042, 1.917, 16.131], [-4.089, 4.802, 16.257], [1.476, 8.706, 16.365], [4.587, 5.879, 16.314], [-1.896, 9.709, 16.365], [1.073, 6.856, 16.488], [0.4, 3.199, 16.742], [3.091, 7.378, 16.886], [0.08, 10.25, 16.979], [-2.539, 5.969, 17.22], [2.398, 3.643, 17.239], [-0.616, 6.628, 17.312], [-0.939, 4.73, 17.362], [-4.145, 7.658, 17.433], [-1.551, 2.926, 17.62], [-4.605, 5.833, 17.687], [-0.495, 1.025, 17.926], [-3.563, 3.835, 17.951], [1.042, 5.355, 17.904], [-2.003, 8.291, 17.93], [3.737, 5.059, 18.022], [0.703, 7.968, 18.117], [-0.508, 3.785, 19.163], [-3.637, 6.762, 19.236], [2.202, 3.486, 19.343], [-0.846, 6.376, 19.36], [3.736, 7.88, 19.347], [0.669, 10.788, 19.371], [4.748, 5.949, 19.581], [1.716, 8.846, 19.641], [-1.86, 9.9, 19.807], [1.197, 6.985, 19.843], [0.86, 5.107, 19.944], [-2.199, 8.024, 19.966], [2.8, 5.68, 20.353], [-0.264, 8.585, 20.358], [0.128, 1.452, 20.378], [-2.901, 4.356, 20.359], [-4.012, 7.852, 20.887], [-0.958, 4.903, 20.834], [-1.312, 3.046, 20.92], [-4.374, 5.944, 20.954], [4.246, 6.997, 21.115], [1.205, 9.896, 21.114], [-0.852, 10.866, 21.352], [2.237, 7.945, 21.378], [0.766, 3.65, 21.442], [-2.299, 6.548, 21.437], [-2.58, 9.124, 21.652], [0.426, 6.227, 21.613]]}}, {"contact_face": "(001)", "contact_strains_percent": [-3.6, -4.3], "area_angstrom2": 70.6, "formula": "B70Ga64Ni90O96", "electron_barrier_eV": 0.27, "hole_barrier_eV": 3.91, "interface_energy_J_per_m2": 2.1, "rough_electron_barriers_at_the_semiconductors_upper_and_lower_faces_from_the_field_in_its_middle_eV": [0.38, 0.17], "k_mesh": [4, 2, 1], "largest_force_eV_per_angstrom": 0.026, "relaxation_settled": true, "thickest_mixed_layer_angstrom": 0.0, "contact_atoms": 160, "contact_atoms_over_3.6_angstrom_from_the_semiconductors": 120, "structure_from_the_learned_potential": {"lattice_angstrom": [[-6.077, 0.0, 0.0], [-3.038, -11.616, 0.0], [1.296, 4.362, 42.725]], "species": ["Ni", "Ni", "Ni", "Ni", "Ni", "B", "B", "B", "B", "B", "Ni", "Ni", "Ni", "Ni", "Ni", "B", "B", "B", "B", "Ni", "Ni", "Ni", "Ni", "Ni", "Ni", "Ni", "Ni", "Ni", "Ni", "B", "B", "B", "B", "B", "B", "O", "O", "O", "O", "Ga", "Ga", "Ga", "Ga", "O", "O", "O", "O", "Ga", "Ga", "Ga", "Ga", "O", "O", "O", "O", "O", "O", "O", "O", "Ga", "Ga", "Ga", "Ga", "Ga", "Ga", "Ga", "Ga", "O", "O", "O", "O", "O", "O", "O", "O", "O", "O", "O", "O", "O", "O", "O", "O", "Ga", "Ga", "Ga", "Ga", "Ga", "Ga", "Ga", "Ga", "O", "O", "O", "O", "O", "O", "O", "O", "Ga", "Ga", "Ga", "Ga", "Ga", "Ga", "Ga", "Ga", "O", "O", "O", "O", "O", "O", "O", "O", "O", "O", "O", "O", "O", "O", "O", "O", "Ga", "Ga", "Ga", "Ga", "Ga", "Ga", "Ga", "Ga", "O", "O", "O", "O", "O", "O", "O", "O", "Ga", "Ga", "Ga", "Ga", "Ga", "Ga", "Ga", "Ga", "O", "O", "O", "O", "O", "O", "O", "O", "O", "O", "O", "O", "O", "O", "O", "O", "Ga", "Ga", "Ga", "Ga", "Ga", "Ga", "Ga", "Ga", "O", "O", "O", "O", "O", "O", "O", "O", "Ga", "Ga", "Ga", "Ga", "O", "O", "O", "O", "O", "Ga", "Ga", "Ga", "Ga", "O", "O", "O", "B", "B", "B", "B", "B", "B", "Ni", "Ni", "Ni", "Ni", "Ni", "Ni", "Ni", "Ni", "Ni", "Ni", "B", "B", "B", "B", "Ni", "Ni", "Ni", "Ni", "Ni", "B", "B", "B", "B", "B", "Ni", "Ni", "Ni", "Ni", "Ni", "B", "B", "B", "B", "B", "Ni", "Ni", "Ni", "Ni", "Ni", "Ni", "Ni", "Ni", "Ni", "Ni", "B", "B", "B", "B", "B", "Ni", "Ni", "Ni", "Ni", "Ni", "B", "B", "B", "B", "B", "Ni", "Ni", "Ni", "Ni", "Ni", "B", "B", "B", "B", "B", "Ni", "Ni", "Ni", "Ni", "Ni", "Ni", "Ni", "Ni", "Ni", "Ni", "B", "B", "B", "B", "B", "Ni", "Ni", "Ni", "Ni", "Ni", "B", "B", "B", "B", "B", "Ni", "Ni", "Ni", "Ni", "Ni", "B", "B", "B", "B", "B", "Ni", "Ni", "Ni", "Ni", "Ni", "Ni", "Ni", "Ni", "Ni", "Ni", "B", "B", "B", "B", "B"], "cartesian_positions_angstrom": [[-2.093, -0.296, -15.812], [-5.105, -2.644, -15.781], [-5.142, -7.292, -15.672], [-8.193, -9.606, -15.698], [-2.063, -4.969, -15.682], [-6.35, -10.242, -15.474], [-0.236, -0.912, -15.461], [-3.283, -3.326, -15.354], [-3.312, -7.96, -15.245], [-6.334, -5.665, -15.196], [-1.41, -2.603, -15.219], [-4.454, -0.28, -15.198], [-4.464, -4.986, -15.051], [-4.526, -9.591, -15.058], [-7.53, -7.322, -14.98], [-1.426, -0.948, -13.944], [-4.468, -3.351, -13.86], [-4.512, -8.031, -13.717], [-7.53, -5.709, -13.692], [-3.199, -11.074, -13.648], [-6.282, -4.117, -13.602], [-3.236, -1.805, -13.668], [-5.774, -11.074, -13.575], [-3.275, -6.441, -13.471], [-5.694, -1.79, -13.522], [-2.658, -4.094, -13.389], [-5.692, -6.436, -13.33], [-6.317, -8.782, -13.342], [-2.704, -8.778, -13.308], [-1.42, -2.549, -13.205], [-4.473, -0.243, -13.2], [-4.482, -9.781, -12.697], [-4.499, -4.825, -12.659], [-7.55, -7.239, -12.628], [-7.545, -10.267, -12.477], [-4.542, -4.415, -11.223], [-4.539, -9.982, -11.144], [-7.574, -7.212, -11.066], [-7.559, -10.117, -10.995], [-6.153, -2.805, -10.928], [-3.0, -2.814, -10.893], [-3.061, -8.564, -10.91], [-6.046, -8.597, -10.896], [-1.538, -4.117, -10.931], [-4.566, -7.4, -10.801], [-4.567, -1.7, -10.843], [-1.542, -1.552, -10.844], [-4.554, -11.548, -10.048], [-1.512, -5.644, -9.969], [-4.553, -5.802, -9.948], [-4.55, -0.087, -9.941], [-3.055, -11.493, -9.011], [-3.006, -8.723, -8.999], [-6.049, -11.497, -9.002], [-6.096, -8.73, -8.987], [-3.024, -5.761, -8.974], [-6.079, -5.748, -8.971], [-6.072, -2.969, -8.96], [-3.066, -2.97, -8.942], [-4.549, -8.694, -7.927], [-1.526, -2.899, -7.907], [-4.573, -2.904, -7.878], [-7.592, -8.704, -7.881], [-0.011, -0.059, -7.043], [-3.03, -0.062, -7.042], [-6.078, -5.878, -7.016], [-3.032, -5.878, -7.018], [-4.561, -1.258, -7.078], [-1.519, -1.279, -7.046], [-4.553, -7.093, -7.05], [-7.592, -7.097, -7.015], [-4.553, -10.26, -6.922], [-7.595, -10.274, -6.905], [-1.52, -4.471, -6.899], [-4.56, -4.477, -6.89], [-3.041, -11.468, -5.08], [-6.072, -11.469, -5.082], [-6.076, -5.661, -5.068], [-3.038, -5.661, -5.069], [-3.038, -8.846, -4.931], [-6.076, -8.846, -4.931], [-6.076, -3.038, -4.931], [-3.038, -3.038, -4.931], [-7.596, -10.055, -4.864], [-4.557, -10.055, -4.864], [-4.557, -4.247, -4.864], [-1.519, -4.247, -4.864], [-6.076, -1.428, -4.054], [-3.038, -1.428, -4.054], [-6.076, -7.236, -4.054], [-3.038, -7.236, -4.054], [-4.557, -1.385, -3.02], [-1.519, -1.385, -3.02], [-4.557, -7.193, -3.02], [-7.596, -7.193, -3.02], [-7.596, -10.19, -2.931], [-4.557, -10.19, -2.931], [-4.557, -4.382, -2.931], [-1.519, -4.382, -2.931], [-6.076, -10.147, -1.897], [-3.038, -10.147, -1.897], [-3.038, -4.339, -1.897], [-6.076, -4.339, -1.897], [-4.557, -1.52, -1.087], [-1.519, -1.52, -1.087], [-4.557, -7.328, -1.087], [-7.596, -7.328, -1.087], [-3.038, -2.729, -1.02], [-6.076, -2.729, -1.02], [-3.038, -8.537, -1.02], [-6.076, -8.537, -1.02], [-3.038, -0.118, -0.913], [-6.076, -0.118, -0.913], [-3.038, -5.926, -0.913], [-6.076, -5.926, -0.913], [-4.557, -1.303, 0.913], [-1.519, -1.303, 0.913], [-4.557, -7.111, 0.913], [-7.596, -7.111, 0.913], [-7.596, -10.308, 1.02], [-4.557, -10.308, 1.02], [-4.557, -4.5, 1.02], [-1.519, -4.5, 1.02], [-6.076, -11.517, 1.087], [-3.038, -11.517, 1.087], [-3.038, -5.709, 1.087], [-6.076, -5.709, 1.087], [-4.557, -2.89, 1.897], [-1.519, -2.89, 1.897], [-4.557, -8.698, 1.897], [-7.596, -8.698, 1.897], [-3.038, -2.847, 2.931], [-6.076, -2.847, 2.931], [-3.038, -8.655, 2.931], [-6.076, -8.655, 2.931], [-3.038, -0.036, 3.02], [-6.076, -0.036, 3.02], [-3.038, -5.844, 3.02], [-6.076, -5.844, 3.02], [-4.557, -11.61, 4.054], [-7.596, -11.61, 4.054], [-1.519, -5.802, 4.054], [-4.557, -5.802, 4.054], [-3.038, -2.982, 4.864], [-6.076, -2.982, 4.864], [-3.038, -8.79, 4.864], [-6.076, -8.79, 4.864], [-1.519, -4.192, 4.931], [-4.557, -4.192, 4.931], [-7.596, -10.0, 4.931], [-4.557, -10.0, 4.931], [-1.51, -1.572, 5.071], [-4.564, -1.572, 5.072], [-7.595, -7.377, 5.069], [-4.56, -7.376, 5.069], [-3.037, -2.766, 6.893], [-6.075, -8.558, 6.889], [-3.039, -8.567, 6.9], [-6.078, -2.773, 6.929], [-3.043, -5.95, 7.01], [-3.033, -0.146, 7.007], [-6.074, -0.145, 7.039], [-6.083, -5.945, 7.06], [-4.555, -1.354, 7.028], [-1.516, -1.356, 7.029], [-7.602, -7.158, 7.026], [-4.562, -7.156, 7.026], [-3.039, -4.338, 7.871], [-6.063, -10.142, 7.853], [-3.031, -10.14, 7.892], [-6.085, -4.337, 7.939], [-7.565, -10.088, 8.926], [-4.568, -10.089, 8.94], [-4.525, -4.335, 8.975], [-4.537, -1.497, 8.979], [-1.53, -1.497, 8.984], [-1.563, -4.337, 8.99], [-4.56, -7.302, 8.991], [-7.61, -7.292, 8.991], [-6.07, -1.475, 9.972], [-3.035, -1.342, 9.981], [-6.085, -7.211, 9.974], [-3.047, -7.366, 9.997], [-3.017, -11.494, 10.856], [-6.077, -5.639, 10.865], [-6.079, -3.049, 10.905], [-6.066, -11.342, 10.894], [-3.029, -8.927, 10.926], [-4.646, -4.359, 10.894], [-7.64, -10.224, 10.862], [-1.442, -4.358, 10.922], [-4.482, -10.231, 10.886], [-3.052, -2.949, 11.036], [-3.071, -5.828, 11.118], [-6.099, -8.659, 11.218], [-3.092, -2.878, 12.541], [-3.091, -5.893, 12.628], [-6.148, -8.312, 12.666], [-6.157, -3.53, 13.159], [-3.136, -10.614, 13.226], [-3.131, -1.306, 13.286], [-1.876, -4.381, 13.386], [-4.32, -4.378, 13.394], [-4.943, -6.724, 13.379], [-7.98, -9.069, 13.412], [-7.373, -6.729, 13.478], [-4.948, -11.375, 13.568], [-4.879, -2.096, 13.649], [-4.356, -9.048, 13.593], [-7.398, -11.359, 13.751], [-1.363, -2.088, 13.775], [-3.108, -7.451, 13.716], [-6.138, -5.188, 13.868], [-6.167, -9.801, 13.876], [-6.176, -0.587, 13.99], [-3.106, -5.846, 15.024], [-6.166, -8.175, 15.084], [-6.117, -3.593, 15.205], [-3.16, -1.266, 15.278], [-3.16, -10.543, 15.253], [-4.3, -7.5, 15.233], [-7.336, -5.239, 15.377], [-7.358, -9.827, 15.384], [-1.299, -0.62, 15.507], [-4.291, -2.901, 15.592], [-2.5, -8.188, 15.724], [-2.456, -3.557, 15.787], [-5.482, -5.884, 15.755], [-5.544, -10.516, 15.826], [-5.526, -1.244, 15.88], [-2.423, -0.538, 17.01], [-8.48, -9.834, 16.952], [-5.436, -7.552, 16.866], [-2.415, -5.219, 16.866], [-5.474, -2.878, 17.025], [-7.27, -11.368, 17.468], [-4.214, -9.05, 17.414], [-7.254, -6.725, 17.333], [-4.22, -4.399, 17.368], [-1.205, -2.082, 17.434], [-3.644, -2.093, 17.569], [-3.646, -11.374, 17.544], [-6.68, -9.041, 17.426], [-3.638, -6.732, 17.379], [-6.675, -4.424, 17.503], [-5.461, -1.273, 17.997], [-5.457, -10.549, 17.961], [-2.401, -8.224, 17.902], [-5.424, -5.939, 17.888], [-2.399, -3.62, 17.924], [-2.363, -0.595, 19.122], [-8.412, -9.874, 19.079], [-5.386, -7.574, 19.031], [-2.382, -5.27, 19.038], [-5.424, -2.934, 19.12], [-6.574, -10.536, 19.463], [-3.532, -8.209, 19.399], [-6.585, -5.893, 19.347], [-3.555, -3.583, 19.398], [-0.514, -1.243, 19.474], [-4.721, -0.61, 19.796], [-4.704, -9.896, 19.757], [-7.751, -7.562, 19.722], [-4.741, -5.245, 19.738], [-1.709, -2.934, 19.776], [-1.656, -1.287, 20.934], [-7.729, -10.567, 20.908], [-4.679, -8.231, 20.864], [-1.636, -5.901, 20.86], [-4.683, -3.597, 20.914], [-3.448, -2.086, 21.419], [-3.45, -11.38, 21.374], [-6.482, -9.049, 21.332], [-3.44, -6.72, 21.336], [-6.482, -4.398, 21.401], [-5.903, -11.363, 21.452], [-2.859, -9.034, 21.402], [-5.902, -6.715, 21.368], [-2.868, -4.402, 21.403], [-5.908, -2.077, 21.463], [-4.668, -0.564, 21.922], [-4.658, -9.842, 21.876], [-7.696, -7.512, 21.861], [-4.67, -5.208, 21.894], [-1.638, -2.899, 21.937], [-1.6, -1.235, 23.066], [-7.678, -10.514, 23.027], [-4.617, -8.184, 22.996], [-1.559, -5.865, 23.026], [-4.613, -3.554, 23.065], [-2.767, -2.908, 23.445], [-5.816, -0.591, 23.382], [-5.808, -9.875, 23.328], [-2.753, -7.55, 23.341], [-5.793, -5.218, 23.42], [-3.966, -1.231, 23.753], [-3.97, -10.54, 23.697], [-6.974, -8.195, 23.666], [-3.92, -5.855, 23.693], [-6.975, -3.532, 23.763], [-0.87, -0.574, 24.877], [-6.932, -9.858, 24.82], [-3.896, -7.513, 24.805], [-6.956, -5.178, 24.884], [-3.924, -2.866, 24.909], [-5.71, -11.369, 25.334], [-2.667, -9.032, 25.218], [-5.704, -6.696, 25.243], [-2.674, -4.372, 25.33], [-5.711, -2.068, 25.405], [-2.096, -2.069, 25.442], [-8.171, -11.362, 25.36], [-5.117, -9.042, 25.315], [-2.07, -6.714, 25.371], [-5.132, -4.394, 25.437], [-3.914, -1.256, 25.914], [-3.908, -10.579, 25.816], [-6.925, -8.256, 25.779], [-3.873, -5.902, 25.811], [-6.945, -3.58, 25.934]]}, "structure_relaxed_in_r2scan": {"lattice_angstrom": [[-6.077, 0.0, 0.0], [-3.038, -11.616, 0.0], [1.33, 4.353, 42.668]], "species": ["Ni", "Ni", "Ni", "Ni", "Ni", "B", "B", "B", "B", "B", "Ni", "Ni", "Ni", "Ni", "Ni", "B", "B", "B", "B", "Ni", "Ni", "Ni", "Ni", "Ni", "Ni", "Ni", "Ni", "Ni", "Ni", "B", "B", "B", "B", "B", "B", "O", "O", "O", "O", "Ga", "Ga", "Ga", "Ga", "O", "O", "O", "O", "Ga", "Ga", "Ga", "Ga", "O", "O", "O", "O", "O", "O", "O", "O", "Ga", "Ga", "Ga", "Ga", "Ga", "Ga", "Ga", "Ga", "O", "O", "O", "O", "O", "O", "O", "O", "O", "O", "O", "O", "O", "O", "O", "O", "Ga", "Ga", "Ga", "Ga", "Ga", "Ga", "Ga", "Ga", "O", "O", "O", "O", "O", "O", "O", "O", "Ga", "Ga", "Ga", "Ga", "Ga", "Ga", "Ga", "Ga", "O", "O", "O", "O", "O", "O", "O", "O", "O", "O", "O", "O", "O", "O", "O", "O", "Ga", "Ga", "Ga", "Ga", "Ga", "Ga", "Ga", "Ga", "O", "O", "O", "O", "O", "O", "O", "O", "Ga", "Ga", "Ga", "Ga", "Ga", "Ga", "Ga", "Ga", "O", "O", "O", "O", "O", "O", "O", "O", "O", "O", "O", "O", "O", "O", "O", "O", "Ga", "Ga", "Ga", "Ga", "Ga", "Ga", "Ga", "Ga", "O", "O", "O", "O", "O", "O", "O", "O", "Ga", "Ga", "Ga", "Ga", "O", "O", "O", "O", "O", "Ga", "Ga", "Ga", "Ga", "O", "O", "O", "B", "B", "B", "B", "B", "B", "Ni", "Ni", "Ni", "Ni", "Ni", "Ni", "Ni", "Ni", "Ni", "Ni", "B", "B", "B", "B", "Ni", "Ni", "Ni", "Ni", "Ni", "B", "B", "B", "B", "B", "Ni", "Ni", "Ni", "Ni", "Ni", "B", "B", "B", "B", "B", "Ni", "Ni", "Ni", "Ni", "Ni", "Ni", "Ni", "Ni", "Ni", "Ni", "B", "B", "B", "B", "B", "Ni", "Ni", "Ni", "Ni", "Ni", "B", "B", "B", "B", "B", "Ni", "Ni", "Ni", "Ni", "Ni", "B", "B", "B", "B", "B", "Ni", "Ni", "Ni", "Ni", "Ni", "Ni", "Ni", "Ni", "Ni", "Ni", "B", "B", "B", "B", "B", "Ni", "Ni", "Ni", "Ni", "Ni", "B", "B", "B", "B", "B", "Ni", "Ni", "Ni", "Ni", "Ni", "B", "B", "B", "B", "B", "Ni", "Ni", "Ni", "Ni", "Ni", "Ni", "Ni", "Ni", "Ni", "Ni", "B", "B", "B", "B", "B"], "cartesian_positions_angstrom": [[-2.147, -0.318, -15.786], [-5.141, -2.649, -15.752], [-5.137, -7.292, -15.623], [-8.218, -9.625, -15.677], [-2.106, -4.98, -15.652], [-6.384, -10.262, -15.453], [-0.277, -0.916, -15.452], [-3.326, -3.332, -15.361], [-3.329, -7.978, -15.212], [-6.373, -5.67, -15.19], [-1.449, -2.617, -15.204], [-4.49, -0.3, -15.158], [-4.505, -4.969, -15.002], [-4.547, -9.607, -15.032], [-7.538, -7.354, -14.949], [-1.469, -0.957, -13.919], [-4.518, -3.326, -13.816], [-4.539, -8.071, -13.624], [-7.564, -5.717, -13.653], [-3.237, -11.095, -13.645], [-6.322, -4.138, -13.585], [-3.274, -1.806, -13.614], [-5.815, -11.081, -13.56], [-3.31, -6.478, -13.533], [-5.756, -1.801, -13.482], [-2.721, -4.106, -13.392], [-5.728, -6.443, -13.335], [-6.34, -8.786, -13.271], [-2.723, -8.797, -13.271], [-1.47, -2.583, -13.197], [-4.516, -0.248, -13.161], [-4.512, -9.783, -12.69], [-4.534, -4.863, -12.664], [-7.573, -7.22, -12.638], [-7.568, -10.255, -12.472], [-4.545, -4.432, -11.219], [-4.548, -9.983, -11.1], [-7.599, -7.212, -11.031], [-7.582, -10.115, -10.977], [-6.147, -2.79, -10.93], [-2.979, -2.811, -10.912], [-3.062, -8.567, -10.902], [-6.049, -8.58, -10.895], [-1.516, -4.093, -10.85], [-4.561, -7.417, -10.706], [-4.552, -1.724, -10.763], [-1.535, -1.541, -10.773], [-4.555, -11.534, -10.009], [-1.515, -5.646, -9.953], [-4.556, -5.792, -9.932], [-4.55, -0.085, -9.94], [-3.045, -11.502, -8.969], [-3.004, -8.733, -8.956], [-6.061, -11.498, -8.963], [-6.104, -8.732, -8.954], [-3.028, -5.754, -8.939], [-6.081, -5.749, -8.936], [-6.059, -2.96, -8.914], [-3.057, -2.968, -8.906], [-4.553, -8.685, -7.928], [-1.518, -2.896, -7.909], [-4.56, -2.895, -7.868], [-7.593, -8.705, -7.865], [-0.007, -0.066, -7.037], [-3.027, -0.067, -7.035], [-6.077, -5.878, -7.011], [-3.032, -5.878, -7.013], [-4.556, -1.263, -7.009], [-1.517, -1.284, -7.002], [-4.554, -7.099, -6.999], [-7.592, -7.101, -6.969], [-4.555, -10.256, -6.891], [-7.595, -10.275, -6.864], [-1.519, -4.471, -6.863], [-4.557, -4.477, -6.855], [-3.042, -11.46, -5.045], [-6.069, -11.46, -5.045], [-6.074, -5.654, -5.033], [-3.037, -5.653, -5.034], [-3.038, -8.846, -4.931], [-6.076, -8.846, -4.931], [-6.076, -3.038, -4.931], [-3.038, -3.038, -4.931], [-7.596, -10.055, -4.864], [-4.557, -10.055, -4.864], [-4.557, -4.247, -4.864], [-1.519, -4.247, -4.864], [-6.076, -1.428, -4.054], [-3.038, -1.428, -4.054], [-6.076, -7.236, -4.054], [-3.038, -7.236, -4.054], [-4.557, -1.385, -3.02], [-1.519, -1.385, -3.02], [-4.557, -7.193, -3.02], [-7.596, -7.193, -3.02], [-7.596, -10.19, -2.931], [-4.557, -10.19, -2.931], [-4.557, -4.382, -2.931], [-1.519, -4.382, -2.931], [-6.076, -10.147, -1.897], [-3.038, -10.147, -1.897], [-3.038, -4.339, -1.897], [-6.076, -4.339, -1.897], [-4.557, -1.52, -1.087], [-1.519, -1.52, -1.087], [-4.557, -7.328, -1.087], [-7.596, -7.328, -1.087], [-3.038, -2.729, -1.02], [-6.076, -2.729, -1.02], [-3.038, -8.537, -1.02], [-6.076, -8.537, -1.02], [-3.038, -0.118, -0.913], [-6.076, -0.118, -0.913], [-3.038, -5.926, -0.913], [-6.076, -5.926, -0.913], [-4.557, -1.303, 0.913], [-1.519, -1.303, 0.913], [-4.557, -7.111, 0.913], [-7.596, -7.111, 0.913], [-7.596, -10.308, 1.02], [-4.557, -10.308, 1.02], [-4.557, -4.5, 1.02], [-1.519, -4.5, 1.02], [-6.076, -11.517, 1.087], [-3.038, -11.517, 1.087], [-3.038, -5.709, 1.087], [-6.076, -5.709, 1.087], [-4.557, -2.89, 1.897], [-1.519, -2.89, 1.897], [-4.557, -8.698, 1.897], [-7.596, -8.698, 1.897], [-3.038, -2.847, 2.931], [-6.076, -2.847, 2.931], [-3.038, -8.655, 2.931], [-6.076, -8.655, 2.931], [-3.038, -0.036, 3.02], [-6.076, -0.036, 3.02], [-3.038, -5.844, 3.02], [-6.076, -5.844, 3.02], [-4.557, -11.61, 4.054], [-7.596, -11.61, 4.054], [-1.519, -5.802, 4.054], [-4.557, -5.802, 4.054], [-3.038, -2.982, 4.864], [-6.076, -2.982, 4.864], [-3.038, -8.79, 4.864], [-6.076, -8.79, 4.864], [-1.519, -4.192, 4.931], [-4.557, -4.192, 4.931], [-7.596, -10.0, 4.931], [-4.557, -10.0, 4.931], [-1.51, -1.581, 5.036], [-4.568, -1.581, 5.036], [-7.596, -7.384, 5.035], [-4.562, -7.384, 5.035], [-3.038, -2.762, 6.855], [-6.078, -8.555, 6.857], [-3.041, -8.564, 6.867], [-6.079, -2.775, 6.902], [-3.044, -5.948, 6.96], [-3.037, -0.138, 6.936], [-6.077, -0.138, 6.99], [-6.084, -5.935, 7.015], [-4.556, -1.35, 7.02], [-1.52, -1.351, 7.022], [-7.602, -7.154, 7.027], [-4.565, -7.153, 7.027], [-3.04, -4.341, 7.853], [-6.073, -10.151, 7.837], [-3.038, -10.14, 7.889], [-6.085, -4.342, 7.956], [-7.57, -10.082, 8.889], [-4.579, -10.09, 8.895], [-4.513, -4.339, 8.943], [-4.528, -1.479, 8.939], [-1.552, -1.476, 8.944], [-1.574, -4.338, 8.955], [-4.569, -7.296, 8.964], [-7.613, -7.287, 8.965], [-6.076, -1.463, 9.926], [-3.042, -1.339, 9.984], [-6.091, -7.215, 9.972], [-3.053, -7.353, 9.984], [-3.022, -11.487, 10.793], [-6.078, -5.62, 10.801], [-6.078, -3.049, 10.799], [-6.079, -11.316, 10.831], [-3.049, -8.941, 10.849], [-4.648, -4.348, 10.899], [-7.653, -10.207, 10.86], [-1.436, -4.345, 10.929], [-4.488, -10.234, 10.874], [-3.051, -2.94, 11.031], [-3.054, -5.833, 11.114], [-6.118, -8.645, 11.219], [-3.087, -2.903, 12.554], [-3.091, -5.931, 12.642], [-6.141, -8.29, 12.688], [-6.146, -3.546, 13.165], [-3.11, -10.597, 13.237], [-3.114, -1.305, 13.271], [-1.87, -4.379, 13.35], [-4.322, -4.386, 13.334], [-4.932, -6.734, 13.398], [-7.942, -9.075, 13.433], [-7.37, -6.714, 13.567], [-4.91, -11.388, 13.549], [-4.852, -2.108, 13.652], [-4.342, -9.048, 13.582], [-7.384, -11.368, 13.745], [-1.35, -2.088, 13.756], [-3.105, -7.465, 13.681], [-6.131, -5.178, 13.83], [-6.14, -9.833, 13.836], [-6.157, -0.602, 13.982], [-3.121, -5.831, 14.994], [-6.148, -8.208, 15.056], [-6.122, -3.582, 15.215], [-3.142, -1.282, 15.258], [-3.154, -10.547, 15.253], [-4.282, -7.514, 15.243], [-7.34, -5.242, 15.342], [-7.343, -9.84, 15.396], [-1.279, -0.641, 15.518], [-4.282, -2.902, 15.6], [-2.479, -8.194, 15.71], [-2.454, -3.564, 15.778], [-5.499, -5.898, 15.728], [-5.537, -10.535, 15.81], [-5.487, -1.236, 15.872], [-2.42, -0.566, 17.008], [-8.473, -9.858, 16.956], [-5.429, -7.581, 16.85], [-2.4, -5.248, 16.848], [-5.47, -2.891, 17.031], [-7.252, -11.389, 17.468], [-4.201, -9.072, 17.406], [-7.235, -6.745, 17.336], [-4.214, -4.415, 17.33], [-1.196, -2.1, 17.422], [-3.638, -2.116, 17.585], [-3.645, -11.398, 17.53], [-6.675, -9.062, 17.41], [-3.633, -6.753, 17.335], [-6.672, -4.448, 17.509], [-5.454, -1.283, 17.987], [-5.445, -10.562, 17.934], [-2.394, -8.237, 17.866], [-5.403, -5.962, 17.844], [-2.39, -3.642, 17.891], [-2.351, -0.615, 19.108], [-8.406, -9.896, 19.061], [-5.376, -7.594, 19.006], [-2.386, -5.294, 19.024], [-5.425, -2.96, 19.116], [-6.571, -10.577, 19.443], [-3.527, -8.246, 19.372], [-6.58, -5.929, 19.308], [-3.552, -3.613, 19.371], [-0.507, -1.281, 19.465], [-4.71, -0.638, 19.788], [-4.7, -9.918, 19.737], [-7.747, -7.58, 19.696], [-4.747, -5.253, 19.714], [-1.712, -2.954, 19.76], [-1.651, -1.295, 20.929], [-7.725, -10.574, 20.895], [-4.678, -8.233, 20.844], [-1.628, -5.902, 20.85], [-4.673, -3.597, 20.916], [-3.433, -2.1, 21.435], [-3.433, -11.393, 21.375], [-6.469, -9.06, 21.327], [-3.425, -6.732, 21.32], [-6.464, -4.409, 21.398], [-5.904, -11.374, 21.417], [-2.865, -9.044, 21.36], [-5.906, -6.724, 21.321], [-2.872, -4.416, 21.372], [-5.911, -2.089, 21.447], [-4.654, -0.584, 21.902], [-4.648, -9.859, 21.844], [-7.689, -7.53, 21.824], [-4.664, -5.233, 21.858], [-1.631, -2.921, 21.907], [-1.596, -1.241, 23.05], [-7.675, -10.514, 23.003], [-4.615, -8.183, 22.964], [-1.546, -5.873, 23.003], [-4.595, -3.573, 23.054], [-2.76, -2.895, 23.44], [-5.81, -0.576, 23.358], [-5.801, -9.86, 23.297], [-2.75, -7.537, 23.309], [-5.784, -5.214, 23.403], [-3.968, -1.239, 23.742], [-3.969, -10.542, 23.673], [-6.97, -8.197, 23.64], [-3.906, -5.855, 23.665], [-6.96, -3.535, 23.738], [-0.861, -0.59, 24.867], [-6.926, -9.874, 24.801], [-3.891, -7.528, 24.78], [-6.948, -5.184, 24.875], [-3.927, -2.872, 24.92], [-5.701, -11.378, 25.312], [-2.652, -9.036, 25.191], [-5.694, -6.702, 25.2], [-2.663, -4.381, 25.295], [-5.701, -2.076, 25.41], [-2.1, -2.079, 25.4], [-8.172, -11.37, 25.324], [-5.118, -9.05, 25.288], [-2.068, -6.725, 25.342], [-5.125, -4.405, 25.44], [-3.904, -1.253, 25.892], [-3.897, -10.588, 25.766], [-6.915, -8.256, 25.741], [-3.862, -5.912, 25.779], [-6.943, -3.58, 25.904]]}}, {"contact_face": "(11-1)", "contact_strains_percent": [5.9, 2.7], "area_angstrom2": 70.6, "formula": "B48Ga64Ni64O96", "electron_barrier_eV": 0.43, "hole_barrier_eV": 3.75, "interface_energy_J_per_m2": 2.13, "k_mesh": [4, 4, 1], "largest_force_eV_per_angstrom": 0.08, "relaxation_settled": true, "thickest_mixed_layer_angstrom": 0.0, "contact_atoms": 112, "contact_atoms_over_3.6_angstrom_from_the_semiconductors": 80, "structure_from_the_learned_potential": {"lattice_angstrom": [[6.077, 5.808, 0.0], [-6.077, 5.808, 0.0], [-0.928, 1.887, 38.643]], "species": ["Ni", "Ni", "Ni", "Ni", "Ni", "Ni", "B", "B", "B", "B", "B", "B", "Ni", "Ni", "Ni", "Ni", "B", "B", "B", "B", "B", "B", "Ni", "Ni", "Ni", "Ni", "Ni", "Ni", "O", "O", "Ga", "O", "O", "O", "O", "Ga", "O", "O", "Ga", "Ga", "Ga", "Ga", "Ga", "Ga", "O", "O", "O", "O", "O", "O", "O", "O", "Ga", "Ga", "Ga", "Ga", "Ga", "Ga", "Ga", "Ga", "O", "O", "O", "O", "O", "O", "O", "O", "O", "O", "O", "O", "O", "O", "O", "O", "Ga", "Ga", "Ga", "Ga", "Ga", "Ga", "Ga", "Ga", "O", "O", "O", "O", "O", "O", "O", "O", "Ga", "Ga", "Ga", "Ga", "Ga", "Ga", "Ga", "Ga", "O", "O", "O", "O", "O", "O", "O", "O", "O", "O", "O", "O", "O", "O", "O", "O", "Ga", "Ga", "Ga", "Ga", "Ga", "Ga", "Ga", "Ga", "O", "O", "O", "O", "O", "O", "O", "O", "Ga", "Ga", "Ga", "Ga", "Ga", "Ga", "Ga", "Ga", "O", "O", "O", "O", "O", "O", "O", "O", "O", "O", "O", "O", "O", "O", "O", "O", "Ga", "Ga", "Ga", "Ga", "Ga", "Ga", "Ga", "Ga", "O", "O", "O", "O", "O", "O", "O", "O", "Ga", "Ga", "Ga", "Ga", "Ga", "Ga", "O", "O", "Ga", "O", "O", "O", "O", "Ga", "O", "O", "Ni", "Ni", "Ni", "Ni", "Ni", "Ni", "B", "B", "B", "B", "B", "B", "Ni", "Ni", "Ni", "Ni", "B", "B", "B", "B", "B", "B", "Ni", "Ni", "Ni", "Ni", "Ni", "Ni", "Ni", "Ni", "Ni", "Ni", "Ni", "Ni", "B", "B", "B", "B", "B", "B", "Ni", "Ni", "Ni", "Ni", "B", "B", "B", "B", "B", "B", "Ni", "Ni", "Ni", "Ni", "Ni", "Ni", "Ni", "Ni", "Ni", "Ni", "Ni", "Ni", "B", "B", "B", "B", "B", "B", "Ni", "Ni", "Ni", "Ni", "B", "B", "B", "B", "B", "B", "Ni", "Ni", "Ni", "Ni", "Ni", "Ni"], "cartesian_positions_angstrom": [[-3.979, 6.479, -15.305], [-0.94, 3.608, -15.313], [0.972, 5.376, -15.24], [-2.127, 8.264, -15.185], [-3.632, 3.912, -15.086], [-0.594, 1.015, -15.072], [-0.14, 7.27, -14.838], [2.891, 4.335, -14.79], [0.317, 9.104, -14.492], [-2.371, 2.284, -14.465], [3.341, 6.165, -14.437], [-5.426, 5.197, -14.434], [1.398, 2.946, -14.28], [-1.607, 5.88, -14.202], [4.768, 4.586, -13.913], [1.751, 7.474, -13.922], [-0.068, 4.389, -13.644], [-3.13, 7.269, -13.629], [-0.463, 2.568, -13.592], [-3.488, 5.446, -13.565], [0.273, 6.109, -13.462], [3.26, 3.179, -13.371], [-2.118, 3.798, -13.081], [-0.808, 7.96, -13.089], [0.975, 0.901, -13.065], [2.071, 5.004, -13.06], [1.23, 9.911, -12.886], [4.262, 7.052, -12.88], [1.416, 1.617, -11.133], [-1.46, 7.446, -11.076], [3.084, 2.999, -11.008], [1.516, 4.285, -11.051], [-1.557, 4.174, -11.044], [-1.532, 1.576, -10.946], [1.519, 10.043, -10.922], [-0.005, 2.943, -10.822], [1.533, 7.479, -10.88], [-1.463, 10.024, -10.84], [3.01, 8.681, -10.736], [0.012, 8.736, -10.727], [-1.52, 5.834, -10.13], [-4.557, 5.895, -10.041], [1.511, 5.849, -10.008], [4.568, 5.796, -9.931], [-3.016, 5.87, -9.068], [-0.04, 5.818, -9.042], [3.01, 2.876, -9.017], [0.04, 0.097, -8.975], [3.019, 5.871, -8.975], [-0.002, 2.917, -8.926], [-3.022, 2.928, -8.85], [0.008, 8.691, -8.841], [-1.571, 8.727, -7.895], [1.538, 2.926, -7.889], [-1.495, 2.936, -7.816], [1.526, 8.739, -7.8], [-3.03, 5.767, -7.053], [-0.008, 5.752, -7.051], [0.006, 11.553, -7.026], [3.029, 5.74, -7.025], [4.547, 4.54, -7.043], [1.511, 4.533, -7.025], [-4.542, 4.559, -6.988], [-1.518, 4.552, -6.984], [-1.538, 7.151, -6.912], [-4.541, 7.16, -6.909], [4.569, 7.146, -6.89], [1.514, 7.134, -6.888], [-3.038, 5.965, -5.064], [-0.0, 0.15, -5.068], [-0.001, 5.961, -5.071], [3.042, 5.957, -5.067], [-3.038, 8.578, -4.931], [0.0, 2.77, -4.931], [0.0, 8.578, -4.931], [3.038, 8.578, -4.931], [-1.519, 7.369, -4.864], [1.519, 1.561, -4.864], [1.519, 7.369, -4.864], [-1.519, 1.561, -4.864], [-3.038, 4.38, -4.054], [0.0, 10.188, -4.054], [0.0, 4.38, -4.054], [3.038, 4.38, -4.054], [-1.519, 4.423, -3.02], [-4.557, 4.423, -3.02], [1.519, 4.423, -3.02], [4.557, 4.423, -3.02], [-1.519, 7.234, -2.931], [-4.557, 7.234, -2.931], [1.519, 7.234, -2.931], [4.557, 7.234, -2.931], [0.0, 7.276, -1.897], [-3.038, 7.276, -1.897], [3.038, 7.276, -1.897], [0.0, 1.469, -1.897], [-1.519, 4.288, -1.087], [1.519, 10.096, -1.087], [1.519, 4.288, -1.087], [-1.519, 10.096, -1.087], [0.0, 3.079, -1.02], [-3.038, 3.079, -1.02], [3.038, 3.079, -1.02], [0.0, 8.886, -1.02], [0.0, 5.69, -0.913], [-3.038, 5.69, -0.913], [3.038, 5.69, -0.913], [0.0, 11.498, -0.913], [-1.519, 4.504, 0.913], [-4.557, 4.504, 0.913], [1.519, 4.504, 0.913], [4.557, 4.504, 0.913], [-1.519, 7.116, 1.02], [-4.557, 7.116, 1.02], [1.519, 7.116, 1.02], [4.557, 7.116, 1.02], [0.0, 5.907, 1.087], [-3.038, 5.907, 1.087], [3.038, 5.907, 1.087], [0.0, 0.099, 1.087], [-1.519, 2.918, 1.897], [1.519, 8.726, 1.897], [1.519, 2.918, 1.897], [-1.519, 8.726, 1.897], [0.0, 2.961, 2.931], [-3.038, 2.961, 2.931], [3.038, 2.961, 2.931], [0.0, 8.769, 2.931], [0.0, 5.772, 3.02], [-3.038, 5.772, 3.02], [3.038, 5.772, 3.02], [0.0, 11.58, 3.02], [1.519, 5.814, 4.054], [-1.519, 5.814, 4.054], [4.557, 5.814, 4.054], [-4.557, 5.814, 4.054], [0.0, 2.826, 4.864], [3.038, 8.634, 4.864], [-3.038, 8.634, 4.864], [0.0, 8.634, 4.864], [1.519, 1.616, 4.931], [-1.519, 1.616, 4.931], [-1.519, 7.424, 4.931], [1.519, 7.424, 4.931], [1.52, 4.23, 5.065], [-1.518, 4.234, 5.072], [-1.518, 10.045, 5.068], [1.516, 10.046, 5.067], [-3.031, 3.059, 6.888], [-0.011, 8.855, 6.892], [3.024, 3.034, 6.909], [0.02, 3.043, 6.912], [-0.001, 5.642, 6.988], [3.023, 5.636, 6.991], [-3.03, 5.66, 7.025], [0.011, 11.46, 7.044], [-4.548, 4.454, 7.024], [4.55, 4.45, 7.026], [-1.511, 4.443, 7.052], [1.511, 4.429, 7.054], [3.031, 7.264, 7.803], [-0.024, 7.258, 7.82], [-3.054, 7.269, 7.888], [0.051, 1.468, 7.891], [-1.525, 1.502, 8.842], [1.503, 7.266, 8.853], [-1.518, 7.276, 8.929], [1.543, 10.128, 8.974], [-1.556, 10.093, 8.975], [1.546, 1.511, 9.011], [-1.478, 4.37, 9.044], [1.499, 4.318, 9.069], [-0.005, 10.207, 9.93], [-3.027, 4.344, 10.013], [3.04, 4.299, 10.043], [0.003, 4.358, 10.132], [4.545, 7.263, 10.728], [1.546, 7.321, 10.741], [-0.053, 0.171, 10.842], [3.027, 8.519, 10.88], [-1.516, 7.251, 10.827], [3.04, 5.957, 10.922], [0.012, 8.618, 10.942], [0.036, 6.018, 11.044], [-3.04, 5.907, 11.057], [-4.604, 7.198, 10.995], [-0.055, 2.744, 11.078], [-2.944, 8.57, 11.127], [0.285, 8.953, 12.875], [3.316, 6.097, 12.884], [-3.599, 5.197, 13.054], [3.564, 3.487, 13.064], [0.589, 6.398, 13.077], [-0.705, 2.244, 13.085], [-4.797, 7.02, 13.376], [-1.805, 4.091, 13.46], [-1.074, 7.631, 13.587], [1.953, 4.754, 13.566], [1.592, 2.932, 13.627], [-1.464, 5.812, 13.64], [2.798, 8.533, 13.919], [-0.223, 11.423, 13.912], [0.071, 4.324, 14.205], [-2.935, 7.254, 14.279], [3.89, 4.999, 14.43], [1.205, 9.839, 14.436], [0.839, 7.914, 14.461], [4.232, 6.902, 14.492], [-4.422, 5.86, 14.789], [-1.392, 2.929, 14.835], [-0.934, 9.183, 15.064], [2.102, 6.286, 15.081], [0.592, 1.936, 15.19], [-2.504, 4.826, 15.238], [-0.59, 6.595, 15.31], [2.446, 3.722, 15.304], [3.679, 7.84, 16.337], [0.663, 10.727, 16.306], [0.978, 8.153, 16.503], [4.033, 5.265, 16.484], [-0.593, 3.738, 16.59], [-3.646, 6.644, 16.603], [-1.632, 5.695, 16.845], [1.416, 2.796, 16.834], [-1.14, 7.561, 16.987], [1.897, 4.66, 16.99], [2.291, 6.518, 17.093], [-0.744, 9.429, 17.08], [0.329, 5.954, 17.57], [-2.704, 8.865, 17.562], [-3.081, 4.384, 17.645], [-0.035, 1.48, 17.615], [1.034, 9.634, 17.985], [4.081, 6.729, 17.995], [-1.635, 2.774, 18.165], [-4.687, 5.678, 18.16], [-1.119, 4.65, 18.353], [-4.159, 7.562, 18.352], [-2.158, 6.599, 18.609], [0.881, 3.69, 18.609], [2.373, 7.974, 18.631], [-0.666, 10.889, 18.617], [-0.336, 8.315, 18.738], [2.715, 5.399, 18.743], [-2.122, 3.773, 19.902], [0.903, 0.881, 19.898], [1.246, 9.92, 20.009], [4.284, 7.004, 20.023], [-0.298, 5.49, 20.033], [2.738, 2.592, 20.034], [-1.343, 7.439, 20.29], [1.698, 4.525, 20.291], [-0.825, 9.313, 20.476], [2.228, 6.408, 20.482], [2.58, 8.262, 20.655], [5.608, 5.358, 20.645], [0.619, 7.706, 20.997], [3.649, 4.803, 21.03], [-2.791, 6.138, 21.073], [0.242, 3.225, 21.082], [-4.754, 5.57, 21.547], [-1.719, 2.657, 21.558], [-1.321, 4.526, 21.653], [1.717, 1.619, 21.652], [-0.829, 6.393, 21.796], [2.199, 3.482, 21.81], [-1.864, 8.354, 22.054], [1.19, 5.446, 22.041], [-3.435, 3.935, 22.136], [-0.414, 1.013, 22.155], [-0.058, 10.055, 22.303], [2.957, 7.169, 22.335]]}, "structure_relaxed_in_r2scan": {"lattice_angstrom": [[6.077, 5.808, 0.0], [-6.077, 5.808, 0.0], [-0.918, 1.887, 38.643]], "species": ["Ni", "Ni", "Ni", "Ni", "Ni", "Ni", "B", "B", "B", "B", "B", "B", "Ni", "Ni", "Ni", "Ni", "B", "B", "B", "B", "B", "B", "Ni", "Ni", "Ni", "Ni", "Ni", "Ni", "O", "O", "Ga", "O", "O", "O", "O", "Ga", "O", "O", "Ga", "Ga", "Ga", "Ga", "Ga", "Ga", "O", "O", "O", "O", "O", "O", "O", "O", "Ga", "Ga", "Ga", "Ga", "Ga", "Ga", "Ga", "Ga", "O", "O", "O", "O", "O", "O", "O", "O", "O", "O", "O", "O", "O", "O", "O", "O", "Ga", "Ga", "Ga", "Ga", "Ga", "Ga", "Ga", "Ga", "O", "O", "O", "O", "O", "O", "O", "O", "Ga", "Ga", "Ga", "Ga", "Ga", "Ga", "Ga", "Ga", "O", "O", "O", "O", "O", "O", "O", "O", "O", "O", "O", "O", "O", "O", "O", "O", "Ga", "Ga", "Ga", "Ga", "Ga", "Ga", "Ga", "Ga", "O", "O", "O", "O", "O", "O", "O", "O", "Ga", "Ga", "Ga", "Ga", "Ga", "Ga", "Ga", "Ga", "O", "O", "O", "O", "O", "O", "O", "O", "O", "O", "O", "O", "O", "O", "O", "O", "Ga", "Ga", "Ga", "Ga", "Ga", "Ga", "Ga", "Ga", "O", "O", "O", "O", "O", "O", "O", "O", "Ga", "Ga", "Ga", "Ga", "Ga", "Ga", "O", "O", "Ga", "O", "O", "O", "O", "Ga", "O", "O", "Ni", "Ni", "Ni", "Ni", "Ni", "Ni", "B", "B", "B", "B", "B", "B", "Ni", "Ni", "Ni", "Ni", "B", "B", "B", "B", "B", "B", "Ni", "Ni", "Ni", "Ni", "Ni", "Ni", "Ni", "Ni", "Ni", "Ni", "Ni", "Ni", "B", "B", "B", "B", "B", "B", "Ni", "Ni", "Ni", "Ni", "B", "B", "B", "B", "B", "B", "Ni", "Ni", "Ni", "Ni", "Ni", "Ni", "Ni", "Ni", "Ni", "Ni", "Ni", "Ni", "B", "B", "B", "B", "B", "B", "Ni", "Ni", "Ni", "Ni", "B", "B", "B", "B", "B", "B", "Ni", "Ni", "Ni", "Ni", "Ni", "Ni"], "cartesian_positions_angstrom": [[-4.007, 6.486, -15.319], [-0.966, 3.625, -15.341], [0.961, 5.336, -15.237], [-2.15, 8.227, -15.17], [-3.664, 3.922, -15.098], [-0.608, 1.031, -15.067], [-0.14, 7.258, -14.85], [2.911, 4.305, -14.79], [0.36, 9.089, -14.482], [-2.356, 2.28, -14.482], [3.39, 6.16, -14.43], [-5.423, 5.185, -14.456], [1.407, 2.955, -14.255], [-1.596, 5.902, -14.157], [4.788, 4.592, -13.938], [1.767, 7.476, -13.98], [-0.111, 4.389, -13.655], [-3.155, 7.272, -13.638], [-0.484, 2.589, -13.619], [-3.498, 5.447, -13.604], [0.314, 6.106, -13.474], [3.296, 3.187, -13.349], [-2.151, 3.793, -13.132], [-0.765, 7.996, -13.12], [0.979, 0.877, -13.096], [2.126, 5.054, -13.098], [1.21, 9.914, -12.878], [4.216, 7.074, -12.865], [1.384, 1.607, -11.11], [-1.46, 7.441, -11.038], [3.091, 3.001, -11.044], [1.507, 4.282, -11.014], [-1.554, 4.17, -10.981], [-1.532, 1.588, -10.914], [1.535, 10.045, -10.896], [0.001, 2.956, -10.803], [1.539, 7.489, -10.822], [-1.456, 10.019, -10.802], [3.021, 8.692, -10.719], [0.014, 8.73, -10.731], [-1.52, 5.838, -10.099], [-4.562, 5.898, -10.027], [1.513, 5.846, -9.995], [4.568, 5.802, -9.928], [-3.025, 5.873, -9.029], [-0.035, 5.822, -9.003], [3.01, 2.874, -8.988], [0.035, 0.087, -8.944], [3.024, 5.864, -8.947], [-0.002, 2.915, -8.892], [-3.021, 2.929, -8.816], [0.01, 8.701, -8.823], [-1.571, 8.734, -7.9], [1.542, 2.929, -7.884], [-1.493, 2.939, -7.806], [1.524, 8.742, -7.797], [-3.031, 5.766, -7.054], [-0.007, 5.75, -7.049], [0.005, 11.545, -7.022], [3.031, 5.734, -7.022], [4.547, 4.53, -6.995], [1.511, 4.528, -6.982], [-4.542, 4.553, -6.948], [-1.518, 4.551, -6.948], [-1.536, 7.157, -6.885], [-4.544, 7.16, -6.876], [4.569, 7.146, -6.859], [1.514, 7.136, -6.859], [-3.038, 5.971, -5.036], [-0.0, 0.157, -5.04], [-0.002, 5.968, -5.042], [3.04, 5.964, -5.038], [-3.038, 8.578, -4.931], [0.0, 2.77, -4.931], [0.0, 8.578, -4.931], [3.038, 8.578, -4.931], [-1.519, 7.369, -4.864], [1.519, 1.561, -4.864], [1.519, 7.369, -4.864], [-1.519, 1.561, -4.864], [-3.038, 4.38, -4.054], [0.0, 10.188, -4.054], [0.0, 4.38, -4.054], [3.038, 4.38, -4.054], [-1.519, 4.423, -3.02], [-4.557, 4.423, -3.02], [1.519, 4.423, -3.02], [4.557, 4.423, -3.02], [-1.519, 7.234, -2.931], [-4.557, 7.234, -2.931], [1.519, 7.234, -2.931], [4.557, 7.234, -2.931], [0.0, 7.276, -1.897], [-3.038, 7.276, -1.897], [3.038, 7.276, -1.897], [0.0, 1.469, -1.897], [-1.519, 4.288, -1.087], [1.519, 10.096, -1.087], [1.519, 4.288, -1.087], [-1.519, 10.096, -1.087], [0.0, 3.079, -1.02], [-3.038, 3.079, -1.02], [3.038, 3.079, -1.02], [0.0, 8.886, -1.02], [0.0, 5.69, -0.913], [-3.038, 5.69, -0.913], [3.038, 5.69, -0.913], [0.0, 11.498, -0.913], [-1.519, 4.504, 0.913], [-4.557, 4.504, 0.913], [1.519, 4.504, 0.913], [4.557, 4.504, 0.913], [-1.519, 7.116, 1.02], [-4.557, 7.116, 1.02], [1.519, 7.116, 1.02], [4.557, 7.116, 1.02], [0.0, 5.907, 1.087], [-3.038, 5.907, 1.087], [3.038, 5.907, 1.087], [0.0, 0.099, 1.087], [-1.519, 2.918, 1.897], [1.519, 8.726, 1.897], [1.519, 2.918, 1.897], [-1.519, 8.726, 1.897], [0.0, 2.961, 2.931], [-3.038, 2.961, 2.931], [3.038, 2.961, 2.931], [0.0, 8.769, 2.931], [0.0, 5.772, 3.02], [-3.038, 5.772, 3.02], [3.038, 5.772, 3.02], [0.0, 11.58, 3.02], [1.519, 5.814, 4.054], [-1.519, 5.814, 4.054], [4.557, 5.814, 4.054], [-4.557, 5.814, 4.054], [0.0, 2.826, 4.864], [3.038, 8.634, 4.864], [-3.038, 8.634, 4.864], [0.0, 8.634, 4.864], [1.519, 1.616, 4.931], [-1.519, 1.616, 4.931], [-1.519, 7.424, 4.931], [1.519, 7.424, 4.931], [1.518, 4.223, 5.036], [-1.518, 4.226, 5.042], [-1.519, 10.037, 5.039], [1.516, 10.038, 5.038], [-3.035, 3.058, 6.859], [-0.013, 8.856, 6.859], [3.024, 3.034, 6.877], [0.015, 3.038, 6.885], [-0.003, 5.643, 6.948], [3.02, 5.641, 6.947], [-3.032, 5.666, 6.981], [0.008, 11.472, 6.994], [-4.552, 4.461, 7.021], [4.55, 4.457, 7.021], [-1.514, 4.444, 7.049], [1.51, 4.428, 7.053], [3.031, 7.26, 7.796], [-0.029, 7.255, 7.806], [-3.063, 7.265, 7.883], [0.049, 1.46, 7.9], [-1.532, 1.493, 8.822], [1.499, 7.266, 8.816], [-1.52, 7.279, 8.892], [1.53, 10.138, 8.946], [-1.557, 10.107, 8.943], [1.544, 1.512, 8.987], [-1.488, 4.372, 9.002], [1.502, 4.321, 9.029], [-0.014, 10.2, 9.928], [-3.036, 4.348, 9.995], [3.04, 4.296, 10.026], [-0.003, 4.356, 10.098], [4.539, 7.271, 10.731], [1.532, 7.31, 10.719], [-0.068, 0.175, 10.801], [3.014, 8.513, 10.822], [-1.525, 7.238, 10.804], [3.018, 5.957, 10.895], [0.008, 8.607, 10.913], [0.03, 6.023, 10.98], [-3.031, 5.913, 11.014], [-4.614, 7.194, 11.043], [-0.063, 2.753, 11.037], [-2.908, 8.587, 11.11], [0.333, 8.93, 12.865], [3.339, 6.089, 12.878], [-3.654, 5.142, 13.097], [3.569, 3.511, 13.096], [0.623, 6.402, 13.131], [-0.762, 2.2, 13.12], [-4.824, 7.008, 13.349], [-1.842, 4.09, 13.474], [-1.045, 7.607, 13.618], [1.97, 4.749, 13.603], [1.626, 2.924, 13.637], [-1.418, 5.807, 13.654], [2.78, 8.528, 13.98], [-0.24, 11.412, 13.937], [0.067, 4.294, 14.158], [-2.936, 7.241, 14.255], [3.894, 5.01, 14.455], [1.157, 9.844, 14.43], [0.828, 7.915, 14.482], [4.188, 6.915, 14.482], [-4.44, 5.891, 14.79], [-1.389, 2.938, 14.849], [-0.921, 9.165, 15.066], [2.135, 6.274, 15.097], [0.621, 1.969, 15.17], [-2.49, 4.859, 15.236], [-0.563, 6.571, 15.341], [2.477, 3.71, 15.319], [3.687, 7.841, 16.342], [0.662, 10.731, 16.301], [0.966, 8.15, 16.525], [4.024, 5.26, 16.509], [-0.601, 3.756, 16.59], [-3.661, 6.659, 16.604], [-1.621, 5.692, 16.858], [1.426, 2.804, 16.838], [-1.104, 7.551, 17.02], [1.941, 4.658, 17.023], [2.295, 6.52, 17.112], [-0.744, 9.433, 17.088], [0.351, 5.96, 17.601], [-2.687, 8.871, 17.587], [-3.081, 4.388, 17.631], [-0.031, 1.484, 17.593], [1.049, 9.632, 17.985], [4.099, 6.729, 18.002], [-1.631, 2.791, 18.143], [-4.69, 5.697, 18.124], [-1.107, 4.654, 18.353], [-4.148, 7.569, 18.348], [-2.144, 6.599, 18.595], [0.899, 3.689, 18.598], [2.4, 7.984, 18.618], [-0.642, 10.896, 18.597], [-0.322, 8.319, 18.752], [2.73, 5.402, 18.766], [-2.127, 3.764, 19.89], [0.898, 0.874, 19.876], [1.227, 9.907, 20.024], [4.269, 6.996, 20.045], [-0.305, 5.484, 20.047], [2.729, 2.586, 20.045], [-1.342, 7.43, 20.29], [1.699, 4.514, 20.295], [-0.818, 9.293, 20.5], [2.24, 6.387, 20.518], [2.579, 8.259, 20.658], [5.605, 5.355, 20.641], [0.632, 7.695, 21.012], [3.659, 4.791, 21.05], [-2.8, 6.124, 21.042], [0.238, 3.212, 21.056], [-4.744, 5.564, 21.53], [-1.705, 2.65, 21.555], [-1.344, 4.533, 21.622], [1.686, 1.618, 21.62], [-0.828, 6.391, 21.785], [2.202, 3.471, 21.804], [-1.847, 8.328, 22.052], [1.213, 5.424, 22.039], [-3.415, 3.933, 22.118], [-0.396, 1.015, 22.133], [-0.059, 10.05, 22.301], [2.966, 7.16, 22.342]]}}], "notes_on_the_results": {"notes": ["at electron barriers under 0.31 eV the Fermi level is inside r²SCAN's own conduction band, whose electrons may hold the barrier up", "the search could add or remove atoms at the chemical potentials given, as if from a reservoir, and the interface energy includes what that gained; had the two crystals been their only source, with pure elements left over, the same cells would give 2.12 J/m², or less if those elements reacted in turn", "the valence edge is the highest level on the k-mesh, without spin–orbit coupling, so the gap and the hole barrier may be a little over this method's converged values"]}, "run_times": ["structure search with the learned potential PET-MAD, 3 runs (263 to 320 atoms): 1,068 to 2,335 s each on 16 vCPUs (AMD EPYC, Intel Xeon).", "r²SCAN relaxation, 3 runs (263 to 320 atoms): 783 to 1,033 s each on 16 vCPUs (AMD EPYC).", "r²SCAN single point (263 atoms): 1,392 s on 60 vCPUs (Intel Xeon).", "r²SCAN single point, 2 runs (272 to 320 atoms): 178 to 764 s each on 60 vCPUs (AMD EPYC, Intel Xeon)."]}